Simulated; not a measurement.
{"formula": "Ga3AlSb4", "space_group": "P-43m", "property": "point defect", "of": {"defect": "Sb on Ga's site"}, "method": {"name": "r²SCAN+rVV10 supercell at one k-point, searched from several starting structures in PBEsol, corrected for its size, and set against HSE06's band edges", "program": "VASP 6.6.1, with our DFT code for the band edges and the permittivity, and pydefect 0.10.1 for the correction", "known_error": "This sort of defect wasn't checked systematically, but donors' levels deeper than 0.1 eV were 0.4 eV from measured ones on average, and anion vacancies' 0.6 eV; formation energies were 0.5 eV off for Schottky and Frenkel pairs, nearly all in halides, and a like calculation of neutral oxygen vacancies was 0.8 eV off."}, "notes": ["Charges from +2 to 0 were calculated, in a supercell of 48 atoms whose images lie 10.6 Å apart. There, at one mean-value k-point, away from Γ, VASP relaxed nine defect structures with PBEsol, and then, with r²SCAN+rVV10, the best at each charge that the defect held. A relaxation stops, often at its first step in the second functional, once it is predicted to gain under 4 meV more in the first or 8 meV in the second, and that gain is counted. One that runs out of steps may have up to 50 meV left. The size correction (after Kumagai and Oba) uses a static permittivity of 14.8.", "Only the nearest neighbours are listed, so longer bonds may be left out.", "The remaining notes are on the crystal's structure and ground state.", "Without spin–orbit coupling, a narrow gap in r²SCAN+rVV10 of a compound of Sb, Te, Hg or Tl can be too wide as well as too narrow.", "With spin–orbit coupling a gap in r²SCAN+rVV10 is usually too narrow, so it needn't be nearer the real one than the gap without."], "caution": "Some of these results are doubtful; see the notes after them.", "values": {"host_band_gap_eV": 1.06, "stable_charges": [2, 1, 0], "further_charges_may_be_stable": true, "transition_levels": [{"charges": "+2/+1", "above_valence_band_eV": 0.32, "below_conduction_band_eV": 0.74}, {"charges": "+1/0", "above_valence_band_eV": 0.89, "below_conduction_band_eV": 0.18}], "formation_energy_with_fermi_level_at_valence_band_top_eV": {"+2": 0.74, "+1": 1.06, "0": 1.95}, "formation_energy_with_fermi_level_in_mid_gap_eV": 1.6, "growth_for_these_energies": {"favours_the_defect": "most", "chemical_potentials_from_elements_at_0_K_eV": {"Sb": 0.0, "Ga": -0.41}, "in_equilibrium_with": ["elemental Sb", "solid AlSb from the Materials Project"]}, "opposite_growth": {"chemical_potentials_from_elements_at_0_K_eV": {"Sb": -0.41, "Ga": 0.0}, "in_equilibrium_with": ["elemental Ga", "solid AlSb from the Materials Project"], "adds_to_formation_energy_eV": 0.83}, "unpaired_electrons": {"+2": 0, "+1": 1, "0": 0}, "capture_of_a_carrier": {"charge_before": 2, "captures": "electron", "zero_phonon_line_eV": 0.74, "relaxation_energy_eV": 0.09, "mean_phonon_energy_meV": 21, "huang_rhys_factor": 4.3, "classical_barrier_to_nonradiative_capture_eV": 1.2, "emission_peak_if_radiative_eV": 0.65, "emission_width_at_300_K_eV": 0.16}}, "structure": {"cell": {"a": 6.119}, "sites": [["Ga", "3c", 0, 0.5, 0.5], ["Al", "1a", 0, 0, 0], ["Sb", "4e", 0.2507, 0.2507, 0.2507]], "relaxed_in": "r²SCAN+rVV10", "starting_structure": "an ordered model of a disordered alloy, made by putting other elements into a structure from the Materials Project or the Crystallography Open Database and relaxing it with the learned potential PET-OMat"}, "ground_state": {"method": "r²SCAN+rVV10", "program": "our DFT code", "energy_above_hull_meV_per_atom": 2, "magnetic_order": "none"}, "notes_on_the_results": {"notes": ["Aligned by the mean electrostatic potential, HSE06's valence-band top lies 0.15 eV below r²SCAN+rVV10's, and its conduction-band bottom 0.20 eV above r²SCAN+rVV10's, whose gap is 0.71 eV with the supercell's settings. These values leave out spin–orbit coupling, which narrows the ground state's gap by 0.22 eV. Unless it is said below, a deep level stays put while those edges move, so its depth changes by that edge's shift.", "At a charge of +2, it has 4 Sb at 2.83 Å, where Ga had 4 Sb at 2.65 Å. At a charge of +1, with one unpaired electron and 72% of the atoms' spin on five Sb, it has 4 Sb at 2.88 Å, where Ga had 4 Sb at 2.65 Å. At a charge of 0, it has 3 Sb at 2.81 Å, 1 Al at 3.21 Å and 2 Ga at 3.36 Å, where Ga had 4 Sb at 2.65 Å, and lies 1.5 Å off the site.", "These energies put the crystal 2 meV per atom above its competing phases of other formulas, which is within the functional's error, so it is taken as level with them, which narrows the chemical potentials' range or fixes them.", "At a charge of +2 the defect can capture an electron from the conduction-band bottom, which frees 0.74 eV. The atoms then move, by 1.7 amu^½ Å in mass-weighted distance, and give 0.09 eV to phonons, so the emission peaks at 0.65 eV. By the forces that set off that motion, the phonons' mean energy is 21 meV, and so the Huang–Rhys factor is 4.3. That makes the band 0.10 eV wide at half its height in the cold, and 0.16 eV at 300 K. The two states' parabolas cross 1.2 eV up, which is the classical barrier to capture without light. Any error in HSE06's gap passes into these energies. Stiff modes rule the phonons' mean energy, so the Huang–Rhys factor is a lower bound. In our tests in GaN, this method's emission peaks were 0.15 to 0.9 eV too low.", "No run was made at a negative charge, since the search stops where PBEsol shows no level of the defect's own for more electrons, so such a state isn't ruled out."]}, "run_times": {"this_property": ["Our DFT code, r²SCAN single point, 2 runs (8 atoms): 6 s (54 k-points) and 10 s (256 k-points) on 4 vCPUs (AMD EPYC).", "Our DFT code, r²SCAN single point with band energies, 3 runs (8 atoms, 5×5×5 k-mesh): from 6 s (bands at 4 k-points) to 12 s (bands at 36 k-points) on 4 vCPUs (AMD EPYC), summing to 27 s.", "Our DFT code, HSE06 single point with band energies (8 atoms, 5×5×5 k-mesh, bands at 2 k-points): 44 s on 16 vCPUs (AMD EPYC).", "Our DFT code, r²SCAN DFPT Γ-point phonons, permittivity and Born charges with their ground state (8 atoms, 256 k-points, 256-point k-mesh for the density and further k-points of its own for the field's response): 49 s on 16 vCPUs (AMD EPYC).", "pydefect, finite-size charge corrections, 9 runs: 2 to 3 s each on 4 vCPUs, summing to 20 s.", "Its runs, timed or not, include those on the perfect crystal, and any on an element, but not those behind its hull of competing phases."]}}